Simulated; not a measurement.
{"step": "TaBr5* + AlI3* → AlBrI3* + TaBr4*", "face": "Al₃Ta(110)", "about": "Part of a network of reactions for the thermal atomic layer deposition of Al3Ta on itself. The slab was cut from the crystal at rev-vdW-DF2's lattice (a = 3.846, c = 8.550 Å), and is 8.1 Å thick, with its lowest 57% of atoms held and Al outermost. In rev-vdW-DF2 it had the lowest surface energy of 23 endings of 9 low-index faces that aren't polar, each in its smallest cell, at chemical potentials midway between those of the film's equilibria with its two neighbouring solids. In rev-vdW-DF2's tests of this slab with Cl, CO and an adatom, a finer k-mesh than the energies' moved an energy of adsorption by up to 0.01 eV (0.7%), a wider cell (where the site was the same) by 0.01 eV (0.6%), and more held layers by 0.04 eV (2.3%), where the percentages are of those energies' mean size.", "method": "Plane-wave PAW DFT in our DFT code. rev-vdW-DF2 made the structures and vibrations, from starts that learned potentials proposed, and r²SCAN+rVV10, optB88-vdW and RPBE are single points on those structures. optB88-vdW is close kin to rev-vdW-DF2, so their agreement shows little, and RPBE has no dispersion, so it binds large fragments too weakly. A star marks what is adsorbed. Each fragment is alone in its cell on a clean face, where a film that grows is crowded and rough. Energies are electronic, with no zero-point energy unless they say so. The slab is Al88Ta24, with its lowest 64 atoms held, in a cell of 1.86 nm² by 27.5 Å, with a dipole correction. Its k-mesh is 2×2 shifted for structures and 3×3 shifted for energies, which are extrapolated from a Gaussian smearing of 0.2 eV. Each energy had a search for lower electronic states. rev-vdW-DF2's also tested for a magnet, and the other methods have spin only where it found one. Wavenumbers are with the slab held still, so by the reduced mass the stretch of a bond to one of its atoms is too low, by up to about half where that atom is much the lighter. Reactants and products are each at their lowest found, and apart, from runs that aren't among those timed here. For a metal complex that any cycle doses, a whole silane, H2, O2, O3 and N2O, that is only among the forms in which it lands from the gas. Atoms count as bonded within 1.22 times the sum of their covalent radii plus 0.1 Å, and hollows of different stacking aren't told apart.", "search": "The learned potential PET-MAD began 36 scans and 80 guesses with the bonds half made, and refined the lowest, which it also tried at 24 other places. Another learned potential climbed from 32 copies of the lowest tops. DFT tried 1 of the lowest paths, and a lower one may exist. Moves between sites and conformers are taken to be faster than the step. One calculator jumped between all these structures, which is the likely cause of any warning on its trajectory's energy.", "known_errors": ["Against 15 barriers of small molecules on Ru, Rh, Ir and NiAl, derived from measurements (three are those of functionals that match molecular beams, one of them RPBE), the mean absolute error was 0.41 eV (46% of the mean size) in rev-vdW-DF2, 0.50 (55%) in r²SCAN+rVV10, 0.35 (39%) in optB88-vdW and 0.16 (18%) in RPBE. On average rev-vdW-DF2 put the 7 from the gas 0.56 eV (77%) too low, the 5 splittings on the surface 0.29 eV (31%) too low and the 3 recombinations 0.28 eV (22%) too high. In rev-vdW-DF2, 29 differences between them of over 0.2 eV (0.87 on average) were 58% off, and 86% had the right sign. So rev-vdW-DF2 missed our pass mark (0.2 eV and 25%, with differences under 50% off and 85% right in sign). RPBE met it. Trends between faces are barely tested. No measured case had a halogen, a precursor or a large ligand, or was on Mo or a silicide.", "In all 26 whole reactions that were checked against tabulated enthalpies (of metal halides, carbonyls and RuO₄), all four methods put the way from the gaseous precursor to the film too far uphill, by a mean 1.6 to 1.9 eV a molecule (47% to 57% of the mean size). Their spread doesn't show this error, and how it's shared among the steps is unknown.", "A random 162 steps were searched again on PET-MAD alone, about three times as hard and from another seed. In rev-vdW-DF2 its top was over 0.1 eV lower (about 14% of a typical barrier) in 24, and that much higher in 11. Only 10 of the lower ones were converged saddles that lead to the products, and those were at most 0.5 eV lower.", "As a test of the program alone, VASP made r²SCAN+rVV10 single points on the same structures for 1099 steps of smaller fragments without spin. Its barriers differed from our DFT code's by a mean 0.004 eV (0.6% of their mean size), and by at most 0.03."], "outcome": "The top is a saddle that was converged on DFT's forces, with a negative curvature along its mode. DFT relaxations from its two sides gave the structures before and after it. Those could stop at 0.05 eV/Å, so either may be a shelf and no true minimum.", "top_above_the_reactants_eV": {"rev-vdW-DF2": 0.67, "r²SCAN+rVV10": 0.94, "optB88-vdW": 0.68, "RPBE": 1.14, "range": "0.47 eV, 55% of their mean size (0.27 eV without RPBE)"}, "reaction_energy_eV": {"rev-vdW-DF2": -0.57, "r²SCAN+rVV10": -0.3, "optB88-vdW": -0.55, "RPBE": -0.34, "range": "0.27 eV, 61% of their mean size (0.27 eV without RPBE)", "signs": "agree"}, "rates": {"about": "By transition-state theory, at kT/h over the highest in free energy of the top and the two sides, with no tunnelling, diffusion or count of equivalent paths. Where two fragments meet, a constant is per site, and is to be multiplied by both coverages. The adsorbate's atoms vibrate harmonically on a rigid slab, with imaginary modes and those under 50 cm⁻¹ raised to that, which understates the entropy of what is loosely bound.", "°C": [200, 300, 400], "forward": {"rev-vdW-DF2_zero_point_change_to_the_top_eV": -0.01, "rev-vdW-DF2_prefactor_over_the_top_at_300_°C_per_s": "2.2e+12", "log10_rate_constant_per_s": {"rev-vdW-DF2": [5.3, 6.5, 7.4], "r²SCAN+rVV10": [2.4, 4.1, 5.4], "optB88-vdW": [5.1, 6.4, 7.3], "RPBE": [0.3, 2.4, 3.9], "range": [5.0, 4.1, 3.5], "range_without_RPBE": [2.9, 2.4, 2.0]}}, "backward": {"rev-vdW-DF2_zero_point_change_to_the_top_eV": 0.0, "rev-vdW-DF2_prefactor_over_the_top_at_300_°C_per_s": "2.0e+12", "log10_rate_constant_per_s": {"rev-vdW-DF2": [-0.9, 1.4, 3.0], "r²SCAN+rVV10": [-0.9, 1.4, 3.0], "optB88-vdW": [-0.8, 1.5, 3.1], "RPBE": [-3.4, -0.7, 1.3], "range": [2.6, 2.2, 1.8], "range_without_RPBE": [0.1, 0.1, 0.1]}}}, "in_rev-vdW-DF2": {"apart": {"TaBr5*": "Ta to 4 Al and 1 Ta; Br to 1 Al (×4)", "AlI3*": "Al to 4 Al and 1 Ta; I to 2 Al; I to 1 Al (×2)", "AlBrI3*": "Al to 4 Al and 1 Ta; Br to 2 Al; I to 2 Al", "TaBr4*": "Ta to 4 Al and 1 Ta; Br to 1 Al (×4)"}, "along_the_path": {"before": {"eV_against_the_top_on_the_structures_mesh": -0.32, "parting_Ta1–Br4_Å": 2.71, "forming_Br4–Al7_Å": 3.69, "bonded": "Ta to 3 Al and 1 Ta; Br to 2 Al; Br to 1 Al (×3); Al to 4 Al and 1 Ta; I to 1 Al (×2)"}, "top": {"eV_against_the_top_on_the_structures_mesh": 0.0, "parting_Ta1–Br4_Å": 3.29, "forming_Br4–Al7_Å": 3.1, "bonded": "Ta to 4 Al and 1 Ta; Br to 2 Al (×2); Br to 1 Al (×2); Al to 4 Al and 1 Ta; I to 2 Al"}, "after": {"eV_against_the_top_on_the_structures_mesh": -1.47, "parting_Ta1–Br4_Å": 5.47, "forming_Br4–Al7_Å": 2.46, "bonded": "Ta to 4 Al and 1 Ta; Br to 1 Al (×5); Al to 3 Al and 1 Ta; I to 2 Al (×2); I to 1 Al"}}, "at_the_top": {"bonds_to_the_slab_Å": {"Ta1–Ta(s)": [2.83], "Ta1–Al(s)": [2.93, 2.93, 3.1, 3.14], "Br3–Al(s)": [2.56, 2.7], "Br4–Al(s)": [2.58, 2.65], "Br5–Al(s)": [2.46], "Br6–Al(s)": [2.56], "Al7–Ta(s)": [2.72], "Al7–Al(s)": [2.92, 3.0, 3.02, 3.05], "I8–Al(s)": [2.73, 3.19]}, "own_bonds_Å": {"Ta1–Br2": 2.56, "Ta1–Br3": 2.9, "Ta1–Br5": 2.7, "Ta1–Br6": 2.66, "Al7–I9": 2.61, "Al7–I10": 2.63}, "bader_charge_e": -3.02, "bader_charges_e": {"Ta1": 1.09, "Br2": -0.51, "Br3": -0.72, "Br4": -0.77, "Br5": -0.67, "Br6": -0.63, "Al7": 1.16, "I8": -0.66, "I9": -0.66, "I10": -0.66}, "work_function_eV": {"clean": 4.01, "with_it": 4.9}, "d_band_centre_of_the_bonded_atoms_when_clean_eV": 0.47, "largest_move_of_a_slab_atom_Å": 0.17, "wavenumbers_cm-1": "42i 18 22 27 35 41 45 50 58 60 63 71 72 90 92 96 99 100 102 106 115 132 144 149 161 168 170 196 293 295", "structure_Å": "Ta1 0.00 0.00 1.64; Br2 -0.29 -0.86 4.04; Br3 -2.84 0.15 2.23; Br4 1.52 -2.88 2.13; Br5 2.51 0.44 2.53; Br6 -0.35 2.50 2.48; Al7 -0.25 -5.37 1.54; I8 -1.93 -8.04 2.47; I9 -2.11 -4.17 2.93; I10 1.68 -6.45 2.98; Ta(s) 0.24 -0.17 -1.17; Al(s) -0.07 -2.69 0.10; Al(s) 0.51 2.42 0.06; Al(s) -2.22 -1.15 0.11; Al(s) 2.66 0.65 0.09; Al(s) -4.31 0.67 0.02; Al(s) 2.20 -4.40 0.05; Ta(s) -0.28 -5.25 -1.17; Al(s) -0.57 -7.89 0.10; Al(s) -2.74 -6.11 0.06"}}, "notes": ["Whatever has over nine atoms other than H is in a wider cell than the rest. Each energy is taken against its own cell's clean slab.", "Past the top further bonds part, to give TaBr4* + AlBrI2* + I*, so the path doesn't end at the equation's products, and any backward rate follows only from detailed balance."], "doubts": ["Some of these results are doubtful; see the notes after them."], "notes_on_the_results": {"doubts": ["AlBrI3* is 0.43 eV higher in rev-vdW-DF2 in the lowest pose found with no bond past the usual limit."]}, "run_times": ["a search for a fragment's poses with the learned potential PET-MAD (118 atoms): 1,252 s on 16 vCPUs (AMD EPYC).", "a search for a step's saddles with the learned potential PET-MAD (122 atoms): 4,488 s on 16 vCPUs (AMD EPYC).", "rev-vdW-DF2 search for a saddle and its ends in our DFT code, with the learned potential PET-MAD choosing the steps (122 atoms): 1,518 s on 16 vCPUs (AMD EPYC).", "rev-vdW-DF2 relaxation of a slab in our DFT code (112 atoms): 74 s on 16 vCPUs (AMD EPYC).", "rev-vdW-DF2 single point on a slab in our DFT code, with a search for lower electronic states, 2 runs (112 atoms): 42 to 577 s each on 16 vCPUs (AMD EPYC).", "r²SCAN+rVV10 single point on a slab in our DFT code, with a search for lower electronic states, 2 runs (112 to 122 atoms): 257 to 265 s each on 16 vCPUs (AMD EPYC).", "optB88-vdW single point on a slab in our DFT code, with a search for lower electronic states, 2 runs (112 to 122 atoms): 103 to 325 s each on 16 vCPUs (AMD EPYC, Intel Xeon).", "RPBE single point on a slab in our DFT code, with a search for lower electronic states, 2 runs (112 to 122 atoms): 89 to 94 s each on 16 vCPUs (AMD EPYC, Intel Xeon).", "searches for saddles and their ends with a learned potential, and not DFT (122 atoms): 30 s on one shared H100.", "a run of our DFT code that needed more memory (122 atoms): 404 s on 16 vCPUs (AMD EPYC).", "rev-vdW-DF2 single point on a slab in our DFT code, with a search for lower electronic states (122 atoms): 903 s on 32 vCPUs (Intel Xeon).", "rev-vdW-DF2 force constants of an adsorbate by finite differences in our DFT code, 2 runs (122 atoms): 771 to 857 s each on 16 vCPUs (AMD EPYC)."]}